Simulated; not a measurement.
{"material": "amorphous SiO₂/largely crystalline HfO₂ with an oxide layer of 50% Ce and 50% Dy", "family": "dipole layers between amorphous silica and largely crystalline hafnia", "design": {"dopant": "Ce", "codopant": "Dy", "share": 50}, "added_cations_1e14_per_cm2": {"Ce": 3.63, "Dy": 3.63}, "method": "Learned potentials made this structure. NEP89 quenched the two films, and PET-MAD relaxed them, and then, with every mass set to 25 u, melted the middle of the stack at 5000 K, held it at 3200 K for 4.5 ps, cooled it to 1400 K in 9 ps and then to 100 K, and relaxed it. r²SCAN in our DFT code at 500 eV (PAW, Γ point, dipole correction) then relaxed it for up to 12 steps, towards 0.12 eV/Å. Atoms tagged 0 stayed where the potentials put them, and those tagged 2 moved as one body. The undoped stacks' and crystalline oxides' values were calculated beforehand in our DFT code, with the same PAW files. A threshold shift is the vacuum step of a blank, which is the same stack with a layer of HfO₂, less this stack's. The learned potential is poor for open 4f shells, so it melted Y in place of Dy, and only the DFT relaxation tells the two apart. There Dy is trivalent, with its 4f electrons held in the core, so their levels are left out of the gap.", "check_against_measurements": "This method missed its check: for six elements, differences between mean shifts were 0.32 V off, where 0.25 was allowed and predicting no change gives 0.44. That supports a large change's direction, and not its size. The other quantities are unchecked. No measured shift was compared for Ce. Measured with Dy alone, in other stacks: about −0.25 V from a 1 nm cap, of which an unknown share reached the interface (Van Elshocht et al., Journal of Vacuum Science and Technology B 27, 209, 2009).", "limits": "There is no silicon channel, gate metal or fixed charge, and the layer was put at the interface by hand. The potentials have no explicit long-range electrostatics. PET-MAD's energies favour large dipoles more than r²SCAN's do, so it probably exaggerates differences between layers. The slab's free faces can set its gap. The melt's height is fixed by an assumed volume for each oxide, which the added thickness mostly repeats.", "note": "This is one small glass. Its step scatters from glass to glass by 0.6 to 1.2 V, depending on the layer, so only the mean of many is a prediction. A state's shares are as our DFT code divides it among the atoms, and another division would give other shares.", "caution": "Some of these results are doubtful; see the notes after them.", "zero_of_the_shifts": "The blank only adds HfO₂ to HfO₂, which should shift nothing, yet its vacuum step lies 0.26 ± 0.05 V from that of the stack with no layer, for an unknown cause. So the zero of these shifts is unsure by about that much, and those from the blank were mostly more negative than the measured ones.", "threshold_shift_of_all_cells_V": {"mean": -0.493, "standard_error": 0.064, "cells": 121, "mean_from_the_stack_with_no_layer": -0.224}, "r2SCAN": {"vacuum_step_hafnia_less_silica_eV": -0.972, "slab_gap_eV": 1.734, "highest_filled_state_shares": {"O": 0.95, "Si": 0.01, "Hf": 0.02, "Ce": 0.0, "Dy": 0.01}, "lowest_empty_state_shares": {"O": 0.04, "Si": 0.0, "Hf": 0.0, "Ce": 0.95, "Dy": 0.0}, "threshold_shift_V": -0.705, "largest_force_left_eV_per_angstrom": 0.105, "dopants": {"Ce": {"effective_coordination_number": 5.45, "oxygen_bond_angstrom": 2.248, "share_of_its_oxygens_on_Si": 0.33, "share_of_its_oxygens_on_Hf": 0.61}, "Dy": {"effective_coordination_number": 4.95, "oxygen_bond_angstrom": 2.255, "share_of_its_oxygens_on_Si": 0.47, "share_of_its_oxygens_on_Hf": 0.47}}, "Si_O_Si_bridges": 42, "oxygens_on_one_Si": 12, "O_O_bonds": 0}, "structure_from_the_learned_potentials": {"cell_angstrom": [10.5, 10.5, 30.0], "elements": "O O O O Si O O Si Si Si O O Si O O O O Si Si O O O O O Si Si O Si O O O O O Si Si Si O Si Si Si Si O O O O O O Si O O O O O O O O O O Si Si Si O O Si O O Si O O O Si O O O Hf O O Hf O O O Hf O O Hf O Hf Hf O O O O Hf Hf Hf O O O Hf Hf O O O O O O O Hf Hf Hf Hf O O Hf Hf O O O O Hf O O Hf Hf O Hf O Hf O O O Hf O O O O O O Hf O O O O O Ce O Dy O O Ce O Ce Dy O O O Ce O O O O O Dy Dy O O", "tags": "0100101111100111011011101001101010000000011100100110101000010000011011102121121212222122211211122112222222111111122211111211211212121212222212111111111111111111111111", "positions_angstrom": [[6.782, 2.084, 7.731], [9.964, 8.294, 10.67], [2.41, 1.189, 8.529], [6.141, 0.869, 5.492], [2.996, 10.13, 15.691], [6.708, 7.78, 6.76], [2.405, 6.379, 12.867], [10.405, 1.027, 11.764], [10.201, 5.068, 10.022], [6.515, 8.542, 12.206], [1.036, 5.703, 10.868], [4.824, 8.987, 5.613], [7.979, 6.825, 7.178], [4.878, 4.298, 15.049], [4.921, 6.007, 10.13], [0.255, 4.92, 13.279], [10.348, 5.186, 8.413], [2.353, 0.48, 9.984], [8.662, 7.564, 10.122], [9.706, 1.882, 8.134], [1.327, 1.258, 10.941], [7.403, 8.497, 13.517], [8.958, 6.005, 10.497], [5.014, 4.557, 7.929], [5.129, 0.771, 11.329], [10.426, 5.354, 6.798], [1.465, 5.712, 6.346], [1.569, 5.084, 12.351], [1.992, 9.364, 9.694], [2.702, 5.34, 8.624], [9.881, 3.678, 10.718], [10.083, 3.88, 6.242], [9.713, 1.985, 12.825], [9.359, 0.531, 8.968], [7.016, 2.098, 6.119], [4.957, 0.007, 6.22], [5.346, 5.989, 5.67], [6.513, 0.741, 8.588], [1.21, 9.049, 8.252], [5.143, 7.518, 6.28], [9.977, 2.309, 6.588], [7.304, 8.151, 10.822], [1.589, 10.328, 14.832], [2.365, 3.663, 12.277], [9.336, 6.486, 6.303], [7.905, 10.429, 8.607], [3.73, 0.235, 10.745], [2.366, 6.455, 7.497], [0.948, 1.643, 6.253], [4.72, 2.106, 12.188], [6.067, 1.169, 10.076], [7.331, 5.355, 7.367], [0.474, 8.037, 13.902], [8.602, 1.874, 5.779], [3.935, 3.592, 10.184], [1.222, 7.476, 8.042], [6.362, 3.542, 5.718], [3.753, 7.246, 7.143], [2.174, 0.802, 6.933], [5.566, 5.838, 11.637], [5.979, 4.816, 6.648], [10.334, 9.829, 8.527], [5.356, 10.391, 7.817], [4.13, 4.898, 9.245], [1.809, 9.721, 6.904], [0.315, 10.133, 12.588], [3.919, 3.478, 11.82], [3.577, 0.885, 6.112], [9.358, 0.748, 10.554], [4.581, 4.818, 12.436], [0.291, 9.632, 14.201], [8.545, 7.534, 8.498], [7.642, 5.672, 22.682], [5.981, 6.502, 16.053], [2.39, 6.791, 22.978], [2.41, 6.906, 20.882], [7.586, 7.069, 18.665], [9.392, 1.539, 22.98], [6.318, 2.403, 16.425], [7.639, 8.198, 22.49], [3.943, 0.954, 15.511], [4.14, 4.207, 24.078], [4.132, 2.95, 22.495], [5.89, 8.163, 24.441], [2.389, 1.542, 22.98], [4.463, 4.502, 17.679], [5.892, 6.789, 22.973], [4.139, 9.456, 24.076], [2.392, 5.357, 24.508], [6.321, 4.769, 20.014], [10.374, 4.753, 16.928], [0.637, 8.197, 22.492], [7.746, 8.163, 20.328], [8.956, 0.604, 19.348], [0.715, 2.839, 20.335], [5.893, 5.355, 24.502], [0.638, 2.948, 22.497], [9.689, 9.346, 19.994], [4.2, 2.828, 16.302], [5.891, 1.54, 22.978], [9.391, 2.912, 24.45], [2.388, 8.164, 24.448], [5.89, 0.104, 24.505], [2.391, 0.106, 24.506], [4.14, 0.425, 22.686], [7.64, 2.948, 22.494], [1.54, 3.87, 18.919], [9.265, 5.86, 18.225], [7.726, 3.547, 20.455], [6.831, 4.465, 15.537], [3.998, 8.158, 20.29], [9.89, 2.288, 15.678], [0.567, 6.76, 18.735], [0.64, 9.453, 24.077], [7.641, 9.452, 24.075], [9.391, 0.102, 24.507], [7.486, 3.06, 14.131], [0.416, 1.495, 18.748], [6.77, 9.896, 16.233], [0.554, 2.894, 17.133], [5.884, 7.454, 20.834], [7.641, 0.423, 22.688], [2.804, 0.469, 19.048], [5.852, 5.745, 18.349], [9.389, 8.161, 24.444], [0.658, 7.944, 20.33], [7.535, 4.786, 17.438], [7.642, 4.206, 24.075], [7.158, 1.914, 19.608], [9.389, 5.355, 24.504], [2.249, 1.634, 20.772], [0.641, 4.204, 24.081], [2.14, 9.282, 20.007], [5.889, 2.915, 24.446], [9.341, 6.926, 20.866], [0.641, 0.421, 22.687], [0.642, 5.67, 22.688], [2.389, 2.914, 24.452], [9.392, 6.789, 22.975], [4.132, 8.2, 22.492], [9.425, 1.856, 20.905], [4.139, 5.674, 22.687], [8.44, 0.955, 17.51], [9.412, 4.228, 19.655], [8.684, 4.06, 12.651], [7.276, 9.877, 19.459], [0.161, 6.139, 15.151], [5.811, 10.025, 12.105], [2.236, 3.209, 16.304], [8.2, 1.228, 15.323], [8.272, 5.555, 14.545], [7.596, 7.999, 15.612], [3.934, 6.631, 14.738], [2.482, 10.192, 17.259], [9.315, 7.186, 16.581], [4.164, 1.751, 18.167], [6.052, 0.634, 17.958], [6.978, 5.137, 11.774], [9.405, 9.881, 14.968], [2.236, 6.184, 15.927], [3.68, 8.74, 15.206], [4.518, 9.953, 19.446], [2.482, 5.603, 17.981], [1.178, 8.044, 11.776], [4.192, 6.967, 18.702], [5.383, 7.315, 12.368]]}, "structure_after_r2SCAN": {"cell_angstrom": [10.5, 10.5, 30.0], "elements": "O O O O Si O O Si Si Si O O Si O O O O Si Si O O O O O Si Si O Si O O O O O Si Si Si O Si Si Si Si O O O O O O Si O O O O O O O O O O Si Si Si O O Si O O Si O O O Si O O O Hf O O Hf O O O Hf O O Hf O Hf Hf O O O O Hf Hf Hf O O O Hf Hf O O O O O O O Hf Hf Hf Hf O O Hf Hf O O O O Hf O O Hf Hf O Hf O Hf O O O Hf O O O O O O Hf O O O O O Ce O Dy O O Ce O Ce Dy O O O Ce O O O O O Dy Dy O O", "tags": "0100101111100111011011101001101010000000011100100110101000010000011011102121121212222122211211122112222222111111122211111211211212121212222212111111111111111111111111", "positions_angstrom": [[6.782, 2.084, 7.731], [10.001, 8.276, 10.642], [2.41, 1.189, 8.529], [6.141, 0.869, 5.492], [3.123, 10.114, 15.545], [6.708, 7.78, 6.76], [2.421, 6.345, 12.824], [10.416, 1.015, 11.743], [10.216, 5.042, 10.013], [6.556, 8.534, 12.19], [1.067, 5.665, 10.826], [4.824, 8.987, 5.613], [7.979, 6.825, 7.178], [4.942, 4.305, 14.934], [4.874, 6.049, 10.117], [0.294, 4.873, 13.225], [10.348, 5.186, 8.413], [2.354, 0.486, 9.982], [8.69, 7.546, 10.118], [9.706, 1.882, 8.134], [1.321, 1.283, 10.908], [7.486, 8.532, 13.47], [8.992, 5.992, 10.506], [5.014, 4.557, 7.929], [5.137, 0.757, 11.323], [10.426, 5.354, 6.798], [1.465, 5.712, 6.346], [1.6, 5.046, 12.299], [2.002, 9.368, 9.686], [2.702, 5.34, 8.624], [9.896, 3.647, 10.688], [10.083, 3.88, 6.242], [9.701, 1.928, 12.828], [9.359, 0.531, 8.968], [7.016, 2.098, 6.119], [4.957, 0.007, 6.22], [5.346, 5.989, 5.67], [6.513, 0.741, 8.588], [1.21, 9.049, 8.252], [5.143, 7.518, 6.28], [9.977, 2.309, 6.588], [7.326, 8.131, 10.804], [1.684, 10.33, 14.738], [2.404, 3.629, 12.258], [9.336, 6.486, 6.303], [7.905, 10.429, 8.607], [3.729, 0.25, 10.742], [2.366, 6.455, 7.497], [0.948, 1.643, 6.253], [4.756, 2.098, 12.187], [6.075, 1.168, 10.077], [7.331, 5.355, 7.367], [0.551, 8.04, 13.826], [8.602, 1.874, 5.779], [3.969, 3.582, 10.172], [1.222, 7.476, 8.042], [6.362, 3.542, 5.718], [3.753, 7.246, 7.143], [2.174, 0.802, 6.933], [5.586, 5.833, 11.589], [5.979, 4.816, 6.648], [10.334, 9.829, 8.527], [5.356, 10.391, 7.817], [4.13, 4.898, 9.245], [1.809, 9.721, 6.904], [0.373, 10.113, 12.518], [3.958, 3.467, 11.808], [3.577, 0.885, 6.112], [9.352, 0.732, 10.552], [4.594, 4.829, 12.403], [0.378, 9.631, 14.126], [8.545, 7.534, 8.498], [7.736, 5.719, 22.484], [6.056, 6.489, 15.958], [2.484, 6.838, 22.78], [2.505, 6.933, 20.675], [7.666, 7.148, 18.436], [9.486, 1.586, 22.782], [6.376, 2.419, 16.331], [7.734, 8.245, 22.292], [4.061, 0.948, 15.38], [4.234, 4.254, 23.88], [4.226, 2.998, 22.297], [5.985, 8.21, 24.243], [2.484, 1.589, 22.782], [4.535, 4.535, 17.551], [5.986, 6.836, 22.775], [4.234, 9.503, 23.878], [2.487, 5.404, 24.31], [6.436, 4.816, 19.868], [10.503, 4.815, 16.82], [0.731, 8.244, 22.294], [7.827, 8.198, 20.136], [9.034, 0.622, 19.162], [0.811, 2.87, 20.147], [5.988, 5.402, 24.304], [0.732, 2.995, 22.299], [9.765, 9.36, 19.774], [4.242, 2.847, 16.174], [5.986, 1.587, 22.78], [9.485, 2.959, 24.252], [2.482, 8.211, 24.25], [5.984, 0.151, 24.307], [2.486, 0.153, 24.308], [4.234, 0.472, 22.488], [7.734, 2.995, 22.296], [1.657, 3.881, 18.732], [9.361, 5.898, 18.098], [7.833, 3.574, 20.264], [6.89, 4.449, 15.453], [4.086, 8.212, 20.118], [9.832, 2.46, 15.566], [0.66, 6.815, 18.558], [0.734, 9.5, 23.879], [7.735, 9.499, 23.877], [9.486, 0.149, 24.308], [7.449, 3.033, 14.011], [0.525, 1.514, 18.555], [6.812, 9.906, 16.119], [0.629, 2.938, 16.958], [5.975, 7.472, 20.63], [7.735, 0.47, 22.49], [2.856, 0.497, 18.882], [5.926, 5.79, 18.208], [9.484, 8.208, 24.246], [0.745, 7.987, 20.149], [7.64, 4.807, 17.324], [7.736, 4.253, 23.877], [7.253, 1.959, 19.404], [9.484, 5.402, 24.306], [2.34, 1.673, 20.595], [0.735, 4.251, 23.883], [2.221, 9.323, 19.851], [5.984, 2.962, 24.248], [9.422, 6.944, 20.649], [0.735, 0.468, 22.489], [0.737, 5.717, 22.49], [2.484, 2.962, 24.254], [9.487, 6.836, 22.777], [4.226, 8.247, 22.294], [9.516, 1.888, 20.707], [4.234, 5.721, 22.489], [8.524, 0.927, 17.329], [9.532, 4.256, 19.488], [8.698, 4.061, 12.614], [7.343, 9.933, 19.342], [0.316, 6.146, 15.044], [5.81, 9.996, 12.078], [2.276, 3.152, 16.046], [8.246, 1.23, 15.158], [8.321, 5.491, 14.415], [7.664, 8.02, 15.581], [4.037, 6.606, 14.622], [2.648, 10.12, 17.119], [9.423, 7.188, 16.42], [4.198, 1.796, 18.021], [6.093, 0.664, 17.832], [6.975, 5.096, 11.648], [9.504, 9.892, 14.907], [2.354, 6.188, 15.832], [3.792, 8.736, 15.012], [4.592, 10.022, 19.315], [2.566, 5.689, 17.904], [1.24, 8.024, 11.711], [4.296, 7.039, 18.52], [5.446, 7.289, 12.377]]}, "notes_on_the_results": {"known_limit": "Where our DFT code holds a lanthanide's 4f shell in the core, it uses pslibrary's PAW files with an added f projector. That projector was set by agreement with VASP, so a repeat in VASP isn't wholly independent. "}, "run_times": ["melt and quench of 2 cells with the learned potential PET-MAD, 64 runs (166 atoms): 2,069 to 6,482 s each on 4 vCPUs (AMD EPYC, Intel Xeon).", "r²SCAN relaxation in our DFT code, 128 runs (166 atoms): 449 to 12,205 s each on 16 vCPUs (AMD EPYC, Intel Xeon).", "HSE06 single point in our DFT code, 3 runs (166 atoms): 586 to 864 s each on 16 vCPUs (AMD EPYC, Intel Xeon)."]}